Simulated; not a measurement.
{"subject": "A step of wet etching: the Ge–Sn bond of GeH₃–SnH₃, attacked in water by HO₂⁻, as an oxidant, with 3 further water molecules", "context": "The cluster is a free molecule that stands for one site of GeSn, with no lattice to hold it. The etchant is met in the SC-1 clean. Clusters and etchants are crossed systematically, so this needn't be a workable etch, and one step's rate isn't a film's etch rate.", "cluster_smiles": "[GeH3:1][SnH3:2]", "etchant_smiles": "[O-:3][OH:4]", "numbered_atoms": "1 is the centre, 2 leaves it, and 3 or an atom like it attacks, and parts from 4. Protons on N, O, S and halogens are free to move, so the names are of the starting forms.", "total_charge": -1, "method": {"search": "A learned potential (OrbMol-v2), with a correction for the solvent that we fitted to DFT, searched at random for the complexes, intermediates and saddles, with protons passing directly or by way of the other molecules. It kept only paths on which the named etchant breaks the named bond, though a water may bind the centre too, and which leave the cluster's other bonds whole. So an attack by another of the molecules, on another bond or on a capping group may be faster. Most of that search ran on a quicker network that we taught to copy the potential, which then refined the lowest. All structures are closed shells, so no path by way of radicals, or of the solid's own electrons and holes, was searched.", "structures_and_vibrations": "B3LYP-D4 in PySCF, in a C-PCM continuum of water with SMD's radii (but at least 2 Å for metals), then converged the lowest candidates, followed each saddle downhill to both its ends by relaxations in short steps, and gave the vibrations, by differences of its forces. Its basis is def2-SVP on H to F, and def2-TZVP on heavier atoms without the main groups' f functions, with diffuse functions on N, chalcogens and halogens. Every structure, vibration and energy here is from DFT or beyond. ", "energies": "Final energies are single points by PySCF, in the def2-TZVPD basis with density fitting, in SMD's continuum of water at 25 °C, with SMD18's radii for Br and I and at least 2 Å for each metal. Elements past Kr have def2's scalar-relativistic core potentials, and there is no other relativity, no spin–orbit coupling and no counterpoise correction. The second continuum is C-PCM, with 1.2 times the van der Waals radii (1.32 Å for H, and at least 2.4 Å for metals) and no surface tensions. The values in a vacuum are on the same structures. There most ions with two or more negative charges don't bind their last electrons, which only the basis holds in. CCSD(T) is a composite estimate of its basis limit in a vacuum, with ωB97M-V's solvation energy added: Hartree–Fock in quadruple zeta, MP2's correlation extrapolated from triple and quadruple zeta (both by PySCF), and Psi4's DLPNO-CCSD(T) less its local MP2 in triple zeta, with its normal cut-offs, but for a tight one on pairs and looser ones on triples. The bases are jun-cc-pV(n+d)Z for H, B to F and Al to Cl, cc-pwCVnZ for the d block, and aug-cc-pwCVnZ less its highest diffuse shell for the heavier p block, with core potentials from Cu on. The d block's outer cores and the heavier p block's d shells are correlated, and other cores are frozen. On 14 small reactions of ours, the local approximation was 0.014 eV (0.6% of their mean size) from canonical CCSD(T) on average, and at most 0.04 eV (3%), and bound every complex a little too weakly.", "charges_and_bond_orders": "Charges, Wiberg's bond orders (both in intrinsic atomic orbitals) and frontier levels are ωB97M-V's in SMD. Atoms are numbered by their lines in that point's own structure, and angles are in degrees.", "free_energies": "A free energy adds to each method's energy the zero-point and thermal terms of a rigid rotor and harmonic oscillator, with Grimme's free-rotor entropy for soft modes, at 1 mol/L. Each state is the lowest arrangement that was found for it, with no symmetry number or entropy of conformers, so values are for one bond. Changes of conformer and of hydrogen bonds, the moves of protons away from an intermediate's centre or within the reactants' and products' complexes, and a metal's uptake of water are all taken to be fast.", "barriers_and_rates": "The barrier is the largest rise in free energy along the path, from the separate reactants, their complex, or any intermediate that is reached before that rise's top. B3LYP-D4, with estimated thermal terms, judges which minima off the path are so reached. But where such a minimum seemed deep enough to raise the barrier, and its way in lay within about 30 kJ/mol of that top, ωB97M-V at 25 °C settles it for all methods. Every method's barrier is along the path that is lowest by ωB97M-V, which needn't be its own lowest. Rates are Eyring's, with no tunnelling or recrossing. The continuum is that of pure water at 25 °C at every temperature, which is a rough stand-in for a hot or concentrated bath, and its own entropy is counted in the energy. Bringing molecules together costs a gas's entropy here, so a barrier from the separate reactants probably grows too fast with temperature, by roughly 15 kJ/mol in 100 K, and these rates give no reliable activation energy."}, "known_errors": "These calculations missed their check against measurements, in every method. On 31 measured rates of molecules in water, ωB97M-V's barriers are 13 kJ/mol (17%) off on average, which is over a hundredfold in rate. It orders 49 of 53 clearly different pairs of molecules' rates rightly, but its differences are about as far off as the measured ones are large. Against 19 etch rates of Si, Ge and their compounds, each taken as one site's barrier, it's 27 kJ/mol (30%) off, and orders only 16 of 21 clear pairs rightly, so it doesn't predict selectivities. Its 22 activation energies are 30 kJ/mol (51%) too low on average. No molecule tested an oxidation, fluoride's attack on Si, or any bond of Si or Ge but Si–O, and nothing tested HfO₂, ZrO₂, a low-k film or any III–V compound but AlN. In our oxidations by peroxides, ωB97M-V is on average 14 kJ/mol (about 12% of the barrier) above CCSD(T) at 100 highest saddles whose O–O is over 1.7 Å, by up to 49, but on average level with it at 292 shorter ones. So a barrier with a long O–O is probably too high, and its choice between two mechanisms with unlike O–O lengths is unreliable. The products' complex is the lowest oxidised form that was found, which may lie further steps beyond the last saddle. In our own tests, three new searches in place of the one, with an earlier and less thorough way of following them up, moved 102 barriers by 4 kJ/mol (6%) on average, 13 of them by over 10, and by at most 26. Converging and vibrating the structures again in a triple-zeta basis on every atom moved 21 smaller cases' barriers by 1.2 kJ/mol (1.4%) on average, and by at most 4. The forces leave out the grid's response. Adding it, on a finer grid, moved 34 structures' free energies by 0.3 kJ/mol on average (0.4% of a typical barrier), and by at most 3.", "separate_reactants": {"about": "The zero of every level is the cluster alone at 1 mol/L, and the etchant together with its waters at 1 mol/L, each in the continuum. The etchant's waters are arranged as in a further search, for forms with fewer hydrogen bonds, whose softer vibrations lower the free energy. ", "cluster": {"centre": "Ge1", "centre's_charge": 0.16, "centre's_neighbours": [{"atoms": "Ge1–Sn2", "group": "SnH₃, which leaves", "length_ang": 2.61, "bond_order": 0.97, "charge": 0.59}, {"atoms": "Ge1–H3", "group": "H", "length_ang": 1.544, "bond_order": 0.97, "charge": -0.09, "angle_from_the_leaving_atom": 111}, {"atoms": "Ge1–H4", "group": "H", "length_ang": 1.543, "bond_order": 0.97, "charge": -0.09, "angle_from_the_leaving_atom": 110}, {"atoms": "Ge1–H5", "group": "H", "length_ang": 1.543, "bond_order": 0.97, "charge": -0.09, "angle_from_the_leaving_atom": 111}], "highest_filled_eV": -9.477, "lowest_empty_eV": 1.099}, "etchant_with_its_waters": {"molecules": "HO₂⁻ + 3 H₂O", "highest_filled_eV": -8.871, "imaginary_modes_counted_as_real_per_cm": ["54i"]}}, "mechanism": "oxidation in one step", "lowest_path_found": [{"point": "the reactants' complex", "molecules": "GeSnH₆ + HO₂⁻ + 3 H₂O", "free_energy_at_25_C_kJ_per_mol": {"ωB97M-V": 31.9, "PBE0-D3(BJ)": 32.3, "r²SCAN-D4": 32.0, "LC-ωPBE-D3(BJ)": 31.9, "ωB97M-V in C-PCM": 41.5}, "energy_without_thermal_terms_by_ωB97M-V_kJ_per_mol": -23.2, "centre": "Ge1", "centre's_charge": 0.15, "centre's_neighbours": [{"atoms": "Ge1–Sn2", "group": "SnH₃, which leaves", "length_ang": 2.609, "bond_order": 0.98, "charge": 0.56}, {"atoms": "Ge1–H8", "group": "H", "length_ang": 1.543, "bond_order": 0.96, "charge": -0.09, "angle_from_the_leaving_atom": 112}, {"atoms": "Ge1–H9", "group": "H", "length_ang": 1.544, "bond_order": 0.97, "charge": -0.08, "angle_from_the_leaving_atom": 110}, {"atoms": "Ge1–H10", "group": "H", "length_ang": 1.543, "bond_order": 0.97, "charge": -0.09, "angle_from_the_leaving_atom": 111}]}, {"point": "saddle 1", "what": "Between the two ends of its descents, Ge1–O3 forms, Sn2–O3 forms, Ge1–Sn2 breaks, O3–O4 breaks and H19 moves from O7 to O4.", "unstable_mode_per_cm": "503i", "that_mode_mostly_changes": ["O3–O4", "Ge1–O3", "Sn2–O3"], "free_energy_at_25_C_kJ_per_mol": {"ωB97M-V": 120.9, "PBE0-D3(BJ)": 109.5, "r²SCAN-D4": 77.6, "LC-ωPBE-D3(BJ)": 149.4, "ωB97M-V in C-PCM": 109.5}, "energy_without_thermal_terms_by_ωB97M-V_kJ_per_mol": 55.4, "centre": "Ge1", "centre's_charge": 0.29, "centre's_neighbours": [{"atoms": "Ge1–Sn2", "group": "SnH₃(O), which leaves", "length_ang": 2.753, "bond_order": 0.69, "charge": 0.63}, {"atoms": "Ge1–O3", "group": "O(O)(Sn)", "length_ang": 2.206, "bond_order": 0.34, "charge": -0.6, "hydrogen_bonds_accepted": 1, "angle_from_the_leaving_atom": 56}, {"atoms": "Ge1–H8", "group": "H", "length_ang": 1.58, "bond_order": 0.87, "charge": -0.16, "angle_from_the_leaving_atom": 97}, {"atoms": "Ge1–H9", "group": "H", "length_ang": 1.545, "bond_order": 0.95, "charge": -0.11, "angle_from_the_leaving_atom": 122}, {"atoms": "Ge1–H10", "group": "H", "length_ang": 1.548, "bond_order": 0.95, "charge": -0.11, "angle_from_the_leaving_atom": 118}], "other_changing_bonds": [{"atoms": "Sn2–O3", "length_ang": 2.365, "bond_order": 0.29}, {"atoms": "O3–O4", "length_ang": 1.695, "bond_order": 0.73}]}, {"point": "the products' complex", "molecules": "GeSnH₇O₂⁻ + 3 H₂O", "free_energy_at_25_C_kJ_per_mol": {"ωB97M-V": -310.1, "PBE0-D3(BJ)": -293.5, "r²SCAN-D4": -309.2, "LC-ωPBE-D3(BJ)": -308.0, "ωB97M-V in C-PCM": -314.2}, "energy_without_thermal_terms_by_ωB97M-V_kJ_per_mol": -377.1, "centre": "Ge1", "centre's_charge": 0.79, "centre's_neighbours": [{"atoms": "Ge1–Sn2", "group": "SnH₃(O)(O), which leaves", "length_ang": 3.559, "bond_order": 0, "charge": 1.03}, {"atoms": "Ge1–O3", "group": "O(Sn)", "length_ang": 1.789, "bond_order": 0.82, "charge": -0.96, "hydrogen_bonds_accepted": 2}, {"atoms": "Ge1–H8", "group": "H", "length_ang": 1.545, "bond_order": 0.93, "charge": -0.13}, {"atoms": "Ge1–H9", "group": "H", "length_ang": 1.544, "bond_order": 0.93, "charge": -0.12}, {"atoms": "Ge1–H10", "group": "H", "length_ang": 1.546, "bond_order": 0.92, "charge": -0.13}]}], "barrier": {"at_25_C_kJ_per_mol": {"ωB97M-V": 120.9, "PBE0-D3(BJ)": 109.5, "r²SCAN-D4": 77.6, "LC-ωPBE-D3(BJ)": 149.4, "ωB97M-V in C-PCM": 109.5}, "range_over_the_methods_kJ_per_mol": 71.8, "that_range_as_percent_of_ωB97M-V's_barrier": 59, "by_ωB97M-V_it_runs": "from the separate reactants to saddle 1", "its_parts_by_ωB97M-V_kJ_per_mol": {"energy_in_a_vacuum": -4.5, "the_continuum": 59.8, "zero_point_energy": 8.3, "thermal_enthalpy": -3.2, "minus_T_times_entropy": 60.4}, "the_same_rise_by_the_structures'_B3LYP-D4_kJ_per_mol": 112.6}, "rates": [{"celsius": 25, "barrier_by_ωB97M-V_kJ_per_mol": 120.9, "log10_of_the_rate_per_second_with_1_mol_per_L_of_etchant": {"ωB97M-V": -8.4, "PBE0-D3(BJ)": -6.4, "r²SCAN-D4": -0.8, "LC-ωPBE-D3(BJ)": -13.4, "ωB97M-V in C-PCM": -6.4}, "log10_of_the_dilute_rate_constant_from_the_separate_reactants_by_ωB97M-V_L_per_mol_s": -8.4}, {"celsius": 80, "barrier_by_ωB97M-V_kJ_per_mol": 131.6, "log10_of_the_rate_per_second_with_1_mol_per_L_of_etchant": {"ωB97M-V": -6.6, "PBE0-D3(BJ)": -4.9, "r²SCAN-D4": -0.2, "LC-ωPBE-D3(BJ)": -10.8, "ωB97M-V in C-PCM": -4.9}}], "another_path": {"mechanism": "oxidation in several steps", "points": ["the reactants' complex", {"point": "saddle 2", "what": "Between the two ends of its descents, Ge1–O3 forms and Ge1–Sn2 breaks.", "unstable_mode_per_cm": "59i", "that_mode_mostly_changes": ["Ge1–Sn2"], "free_energy_at_25_C_kJ_per_mol": {"ωB97M-V": 80.2, "PBE0-D3(BJ)": 75.9, "r²SCAN-D4": 71.2, "LC-ωPBE-D3(BJ)": 96.5, "ωB97M-V in C-PCM": 62.7}, "energy_without_thermal_terms_by_ωB97M-V_kJ_per_mol": 15.2, "centre": "Ge1", "centre's_charge": 0.59, "centre's_neighbours": [{"atoms": "Ge1–Sn2", "group": "SnH₃, which leaves", "length_ang": 3.058, "bond_order": 0.53, "charge": 0.04}, {"atoms": "Ge1–O3", "group": "O(O)", "length_ang": 1.998, "bond_order": 0.43, "charge": -0.54, "hydrogen_bonds_accepted": 1, "angle_from_the_leaving_atom": 176}, {"atoms": "Ge1–H8", "group": "H", "length_ang": 1.532, "bond_order": 0.93, "charge": -0.1, "angle_from_the_leaving_atom": 86}, {"atoms": "Ge1–H9", "group": "H", "length_ang": 1.531, "bond_order": 0.94, "charge": -0.1, "angle_from_the_leaving_atom": 87}, {"atoms": "Ge1–H10", "group": "H", "length_ang": 1.533, "bond_order": 0.93, "charge": -0.1, "angle_from_the_leaving_atom": 87}]}, {"point": "intermediate 1", "what": "an intermediate with the bond broken and a new group on the centre", "molecules": "GeH₄O₂ + SnH₃⁻ + 3 H₂O", "free_energy_at_25_C_kJ_per_mol": {"ωB97M-V": 71.2, "PBE0-D3(BJ)": 72.0, "r²SCAN-D4": 66.9, "LC-ωPBE-D3(BJ)": 91.7, "ωB97M-V in C-PCM": 58.7}, "energy_without_thermal_terms_by_ωB97M-V_kJ_per_mol": 4.5, "centre": "Ge1", "centre's_charge": 0.82, "centre's_neighbours": [{"atoms": "Ge1–Sn2", "group": "SnH₃, which leaves", "length_ang": 4.353, "bond_order": 0, "charge": -0.21}, {"atoms": "Ge1–O3", "group": "O(O)", "length_ang": 1.86, "bond_order": 0.67, "charge": -0.5, "hydrogen_bonds_accepted": 1, "angle_from_the_leaving_atom": 85}, {"atoms": "Ge1–H8", "group": "H", "length_ang": 1.534, "bond_order": 0.95, "charge": -0.09, "angle_from_the_leaving_atom": 154}, {"atoms": "Ge1–H9", "group": "H", "length_ang": 1.532, "bond_order": 0.95, "charge": -0.09, "angle_from_the_leaving_atom": 85}, {"atoms": "Ge1–H10", "group": "H", "length_ang": 1.532, "bond_order": 0.94, "charge": -0.1, "angle_from_the_leaving_atom": 41}], "imaginary_modes_counted_as_real_per_cm": ["31i"]}, {"point": "saddle 3", "what": "Between the two ends of its descents, Sn2–O4 forms and O3–O4 breaks.", "unstable_mode_per_cm": "546i", "that_mode_mostly_changes": ["O3–O4", "Sn2–O4"], "free_energy_at_25_C_kJ_per_mol": {"ωB97M-V": 121.5, "PBE0-D3(BJ)": 114.7, "r²SCAN-D4": 80.7, "LC-ωPBE-D3(BJ)": 157.3, "ωB97M-V in C-PCM": 109.5}, "energy_without_thermal_terms_by_ωB97M-V_kJ_per_mol": 66.2, "centre": "Ge1", "centre's_charge": 0.82, "centre's_neighbours": [{"atoms": "Ge1–Sn2", "group": "SnH₃, which leaves", "length_ang": 5.255, "bond_order": 0, "charge": -0.16}, {"atoms": "Ge1–O3", "group": "O(O)", "length_ang": 1.833, "bond_order": 0.69, "charge": -0.57, "hydrogen_bonds_accepted": 1, "angle_from_the_leaving_atom": 54}, {"atoms": "Ge1–H8", "group": "H", "length_ang": 1.536, "bond_order": 0.94, "charge": -0.1, "angle_from_the_leaving_atom": 75}, {"atoms": "Ge1–H9", "group": "H", "length_ang": 1.538, "bond_order": 0.94, "charge": -0.1, "angle_from_the_leaving_atom": 157}, {"atoms": "Ge1–H10", "group": "H", "length_ang": 1.536, "bond_order": 0.94, "charge": -0.11, "angle_from_the_leaving_atom": 82}], "other_changing_bonds": [{"atoms": "Sn2–O4", "length_ang": 2.805, "bond_order": 0.16}, {"atoms": "O3–O4", "length_ang": 1.635, "bond_order": 0.85}]}, "the products' complex"], "barrier_at_25_C_kJ_per_mol": {"ωB97M-V": 121.5, "PBE0-D3(BJ)": 114.7, "r²SCAN-D4": 80.7, "LC-ωPBE-D3(BJ)": 157.3, "ωB97M-V in C-PCM": 109.5}}, "net_reaction": {"about": "That bond's reaction with the neutral reagent, between separate molecules in the continuum with no explicit water, each at 1 mol/L but for water, which is pure. The path's own products may differ from these, as by taking up water. Against eight measured equilibria, ωB97M-V's net reactions are 28 kJ/mol (109%) too favourable for the four in which HF replaces a borate's OH, and 6 (47%) off on average for the rest.", "smiles": "OO + [GeH3][SnH3] >> O + [GeH3][O][SnH3]", "free_energy_at_25_C_kJ_per_mol": {"ωB97M-V": -330.3, "PBE0-D3(BJ)": -314.0, "r²SCAN-D4": -325.9, "LC-ωPBE-D3(BJ)": -330.4, "CCSD(T)": -341.9, "ωB97M-V in C-PCM": -322.1}, "energy_without_thermal_terms_by_ωB97M-V_kJ_per_mol": -342.3}, "other_saddles_or_held_points": {"about": "These are the structures' own B3LYP-D4 energies, with no thermal terms, above the reactants' complex. None is on the paths above.", "list": [{"between": ["the reactants' complex", "an intermediate with the bond broken and a new group on the centre"], "is_a_saddle": true, "energy_kJ_per_mol": 48.9, "changing_bonds_ang": ["Ge–Sn 2.91", "Ge–O 2.08"]}, {"between": ["the products' complex", "an intermediate with the bond broken and a new group on the centre"], "is_a_saddle": true, "energy_kJ_per_mol": 75.4, "changing_bonds_ang": ["Sn–O 2.76", "O–O 1.64"]}]}, "starts_in_the_search": 8008, "series": ["MH₃–M′H₃, in which what changes is the elements M and M′", "GeH₃–SnH₃ with each etchant"], "structures_ang": {"the separate cluster": ["Ge -0.164 -1.088 -0.749", "Sn 0.156 1.044 0.721", "H -1.612 -1.182 -1.276", "H 0.789 -1.053 -1.963", "H 0.135 -2.367 0.061", "H -0.197 2.469 -0.172", "H 1.773 1.162 1.289", "H -0.880 1.014 2.090"], "the reactants' complex": ["Ge 0.280 0.585 2.372", "Sn 1.588 2.069 0.671", "O -1.600 -1.829 -0.165", "O -0.635 -1.033 -0.924", "O 1.705 -2.009 -0.242", "O -1.720 1.365 -0.993", "O -0.954 -1.863 -3.401", "H -1.183 0.367 1.930", "H 0.253 1.261 3.760", "H 0.943 -0.799 2.535", "H 1.784 1.306 -0.851", "H 3.155 2.425 1.287", "H 0.780 3.564 0.424", "H -1.600 -1.392 0.704", "H 0.807 -1.620 -0.491", "H 1.897 -1.632 0.629", "H -1.291 0.453 -0.958", "H -1.637 1.702 -0.089", "H -0.852 -1.539 -2.450", "H -1.719 -1.379 -3.746"], "saddle 1": ["Ge 0.917 0.883 -1.532", "Sn 1.486 -1.791 -1.851", "O -0.310 -0.756 -0.711", "O -1.794 -0.986 0.075", "O -0.373 1.391 3.014", "O 0.820 -0.901 1.839", "O -2.048 1.551 0.859", "H 2.170 1.432 -2.322", "H 1.032 1.591 -0.163", "H -0.279 1.470 -2.321", "H 1.872 -2.824 -0.526", "H 3.002 -1.639 -2.717", "H 0.468 -2.661 -2.939", "H -2.334 -1.154 -0.714", "H -1.021 1.501 2.271", "H -0.915 1.182 3.790", "H 0.432 -0.126 2.300", "H 0.444 -0.854 0.927", "H -1.982 0.609 0.528", "H -1.587 2.081 0.192"], "the products' complex": ["Ge -0.980 -0.730 2.153", "Sn -0.330 -1.376 -1.286", "O -0.247 -0.147 0.629", "O 2.284 0.548 0.836", "O -1.096 2.239 -0.099", "O -0.321 -2.383 -3.199", "O 1.586 3.075 -0.167", "H -2.382 -0.101 2.315", "H -0.071 -0.307 3.328", "H -1.101 -2.271 2.104", "H -2.031 -1.475 -1.097", "H 0.630 -2.564 -0.507", "H 0.392 -0.019 -2.031", "H 2.759 -0.006 0.199", "H -1.489 2.120 -0.975", "H -0.807 1.314 0.183", "H 0.620 2.892 -0.208", "H -0.688 -3.276 -3.117", "H 1.323 0.245 0.774", "H 1.951 2.223 0.163"], "saddle 2": ["Ge 0.834 -1.239 0.469", "Sn 3.880 -1.516 0.498", "O -1.149 -1.020 0.577", "O -1.785 -1.398 -0.674", "O -2.250 1.195 1.539", "O -2.428 2.768 -0.658", "O -1.347 0.805 -2.216", "H 1.033 -0.261 -0.694", "H 0.789 -2.735 0.147", "H 0.940 -0.753 1.918", "H 4.721 -2.307 -0.858", "H 4.747 -2.407 1.773", "H 4.946 -0.089 0.543", "H -1.649 -0.594 -1.246", "H -3.108 0.939 1.907", "H -1.852 0.347 1.180", "H -2.387 2.253 0.191", "H -1.856 3.537 -0.516", "H -1.697 1.574 -1.696", "H -0.382 0.903 -2.183"], "intermediate 1": ["Ge -1.170 0.483 2.438", "Sn 2.655 0.405 0.362", "O -1.891 0.059 0.777", "O -2.036 -1.383 0.695", "O 0.190 -2.138 -0.561", "O -0.187 -0.853 -2.978", "O -0.713 1.309 -1.390", "H -2.192 -0.001 3.475", "H -1.058 2.008 2.333", "H 0.175 -0.245 2.527", "H 2.951 1.224 1.938", "H 4.162 1.102 -0.344", "H 1.690 1.822 -0.226", "H -1.188 -1.662 0.233", "H 0.069 -1.778 -1.474", "H 0.944 -1.617 -0.207", "H -0.413 -0.021 -2.487", "H -0.999 -1.099 -3.445", "H -1.158 0.849 -0.640", "H 0.168 1.537 -1.027"], "saddle 3": ["Ge 1.675 -0.890 2.137", "Sn -1.380 2.715 -0.162", "O 0.357 -1.222 0.907", "O -0.175 0.265 0.480", "O 1.000 -2.433 -1.432", "O 1.422 0.269 -1.769", "O -2.658 -0.806 -0.262", "H 1.035 -0.112 3.296", "H 2.137 -2.298 2.546", "H 2.778 -0.084 1.434", "H -1.525 4.376 -0.844", "H -1.931 3.211 1.468", "H -3.026 2.229 -0.689", "H 0.368 0.378 -0.350", "H 0.770 -2.090 -0.530", "H 1.794 -2.974 -1.302", "H 0.950 0.631 -2.534", "H 1.357 -0.710 -1.861", "H -1.781 -0.435 -0.017", "H -3.167 -0.020 -0.516"]}, "run_times": ["search by a learned potential (OrbMol-v2) plus a model of solvation, 2 runs (12 to 20 atoms): 329 to 1,476 s each on 16 vCPUs (AMD EPYC).", "convergence of saddles, with the descents to their ends, by B3LYP-D4 in C-PCM water, in PySCF, 7 runs (20 atoms): 86 to 965 s each on 8 vCPUs (AMD EPYC, Intel Xeon).", "relaxation of the lowest candidates by B3LYP-D4 in C-PCM water, in PySCF, 3 runs (20 atoms): 297 to 368 s each on 8 vCPUs (AMD EPYC, Intel Xeon).", "vibrations by B3LYP-D4 in C-PCM water, in PySCF, 6 runs (20 atoms): 263 to 489 s each on 16 vCPUs (AMD EPYC, Intel Xeon).", "search by a learned potential (OrbMol-v2) plus a model of solvation, 4 runs (3 to 9 atoms): 10 to 202 s each on 4 vCPUs (AMD EPYC).", "relaxation of the lowest candidates by B3LYP-D4 in C-PCM water, in PySCF, 5 runs (3 to 12 atoms): 17 to 139 s each on 4 vCPUs (AMD EPYC).", "vibrations by B3LYP-D4 in C-PCM water, in PySCF, 5 runs (3 to 12 atoms): 7 to 170 s each on 4 vCPUs (AMD EPYC).", "def2-TZVPD single points in PySCF, in four functionals in SMD water, and in ωB97M-V also in C-PCM and a vacuum, 11 runs (3 to 20 atoms): 18 to 441 s each on 4 vCPUs (AMD EPYC, Intel Xeon)."]}